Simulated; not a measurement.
{"formula": "HfZr2NiRh2In3", "space_group": "Amm2", "property": "Bader charges", "method": {"name": "r²SCAN, with Bader's analysis of the density", "program": "our DFT code", "known_error": "In our tests on over 100 crystals, our DFT code's and VASP's mean charges of an element differed by 0.01 e in the median, and by about 0.3 e at most, in perchlorates, where our DFT code's match a calculation with all the electrons."}, "notes": ["A Bader charge is not an oxidation state: in a salt it's usually smaller, and in an alloy it also counts how the atoms share the space.", "Our own script averages the atoms' charges, and gives any maximum of the density on a bond between two like atoms of a non-metal or metalloid to those atoms.", "Electrons between the atoms, as in an electride, count as an atom's unless the density has a maximum there.", "The values leave out spin–orbit coupling."], "values": {"mean_charges_e": {"Hf": 1.6, "Zr": 1.56, "Ni": -0.87, "Rh": -1.67, "In": -0.17}, "mean_basin_volumes_Å3": {"Hf": 14.6, "Zr": 14.6, "Ni": 15.6, "Rh": 22.8, "In": 19.8}}, "structure": {"cell": {"a": 3.361, "b": 12.975, "c": 7.537}, "sites": [["Hf", "2a", 0, 0, 0], ["Zr", "4d", 0, 0.2006, 0.3995], ["Ni", "2a", 0, 0, 0.5991], ["Rh", "4e", 0.5, 0.1653, 0.098], ["In", "2b", 0.5, 0, 0.3386], ["In", "4e", 0.5, 0.1302, 0.73]], "relaxed_in": "r²SCAN", "starting_structure": "a calculated one from the Open Quantum Materials Database"}, "ground_state": {"method": "r²SCAN", "program": "our DFT code", "energy_above_hull_meV_per_atom": 4, "magnetic_order": "none"}, "run_times": {"this_property": ["Our DFT code, r²SCAN single point with Bader charges (9 atoms, 540 k-points): 65 s on 4 vCPUs (AMD EPYC)."]}}